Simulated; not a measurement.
{"formula": "BaSr2CaZn", "space_group": "P4/mmm", "property": "plasma frequency and Fermi velocity", "method": {"name": "r²SCAN", "program": "The DFT code and BoltzTraP2 26.3.1", "known_error": "In our tests on 28 metals, its plasma frequencies missed the measured ones by 13% in the median and were mostly too high, most of all in the magnets Fe and FeSn, at 1.7 and 2.6 times the measured."}, "notes": ["BoltzTraP2 interpolated the bands from 224 irreducible k-points. The sums over the Fermi surface are at 300 K, without spin–orbit coupling. The plasma frequency is Drude's, unscreened. All electrons are taken to have one mean free path λ, which isn't calculated. Correlations that make electrons heavier are left out.", "These are the figures of the magnetic order that is given, and can change much with that order.", "The remaining notes are on the crystal's structure and ground state.", "r²SCAN can give a metal moments that are too large, or that the real one lacks, and can choose the wrong order."], "values": {"plasma_frequency_eV": 2.07, "rms_fermi_velocity_1e5_m_per_s": 3.5, "resistivity_times_mean_free_path_1e-16_ohm_m2": 43.4, "lowest_plasma_frequency_eV": 2.01, "highest_plasma_frequency_eV": 2.11, "resistivity_times_mean_free_path_along_best_axis_1e-16_ohm_m2": 41.5, "resistivity_times_mean_free_path_along_worst_axis_1e-16_ohm_m2": 47.6, "spin_polarisation_of_current_percent": 69}, "structure": {"cell": {"a": 6.331, "c": 6.032}, "sites": [["Ba", "1a", 0, 0, 0], ["Sr", "2e", 0, 0.5, 0.5], ["Ca", "1c", 0.5, 0.5, 0], ["Zn", "1d", 0.5, 0.5, 0.5]], "relaxed_in": "r²SCAN", "starting_structure": "a calculated one from the Alexandria database"}, "ground_state": {"method": "r²SCAN", "program": "dft", "energy_above_hull_meV_per_atom": 69, "magnetic_order": "ferromagnetic", "kind_of_order_is_decided_in_this_method": false}, "notes_on_the_results": {"notes": ["The plasma frequency is 2.11 eV in the ab plane and 2.01 along c, with a root mean square of 2.07.", "The resistivity times λ is 41.5 × 10⁻¹⁶ Ω m² in the ab plane and 47.6 along c, with a harmonic mean of 43.4.", "The mean plasma frequency is 1.91 eV for the majority spin and 0.81 eV for the minority spin, which add in squares. In these sums the two spins have 0.48 and 0.17 states per eV and atom, with root-mean-square velocities of 3.76 and 2.66 × 10⁵ m/s. With one relaxation time, the current's spin polarisation is 69%, in favour of the majority spin."]}, "run_times": {"this_property": ["r²SCAN single point with band energies (5 atoms, 360 k-points, bands at 42 k-points, spin-polarised): 58 s on 4 vCPUs (Intel Xeon).", "r²SCAN single point with band energies, 4 runs (5 atoms, 360 k-points, spin-polarised): from 10 s (bands at 100 k-points) to 18 s (bands at 320 k-points) on 16 vCPUs (AMD EPYC), summing to 56 s.", "BoltzTraP2, band interpolation and Boltzmann transport, 3 runs (5 atoms, 13 bands): from 3 s (42 irreducible k-points) to 4 s (100 irreducible k-points) on 4 vCPUs (Intel Xeon), summing to 10 s.", "Together these used 19 vCPU-minutes."]}}